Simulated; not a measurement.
{"formula": "NiSe2O5", "space_group": "C2/c", "property": "Bader charges", "method": {"name": "r²SCAN+U+rVV10 (U = 2.4 eV on Ni), with Bader's analysis of the density", "program": "our DFT code", "known_error": "In our tests on over 100 crystals, our DFT code's and VASP's mean charges of an element differed by 0.01 e in the median, and by about 0.3 e at most, in perchlorates, where our DFT code's match a calculation with all the electrons."}, "notes": ["Sites are numbered by element in the order of the structure's list, and are given only where an element's atoms differ by 0.05 e or more.", "A Bader charge is not an oxidation state: in a salt it's usually smaller, and in an alloy it also counts how the atoms share the space.", "Our own script averages the atoms' charges, and gives any maximum of the density on a bond between two like atoms of a non-metal or metalloid to those atoms.", "The remaining notes are on the crystal's structure and ground state.", "In our tests on oxides of divalent Mn or Ni, the gap in r²SCAN with a U was mostly too narrow, by up to 1.8 eV.", "r²SCAN+U+rVV10 can choose the wrong magnetic order, or give one to a crystal that really has none."], "structure": {"cell": {"a": 12.498, "b": 4.624, "c": 7.831, "beta": 113.49}, "sites": [["Ni", "4a", 0, 0, 0], ["Se", "8f", 0.1447, 0.4667, 0.3386], ["O", "4e", 0, 0.672, 0.25], ["O", "8f", 0.1275, 0.2522, 0.1597], ["O", "8f", 0.1296, 0.2295, 0.4889]], "relaxed_in": "r²SCAN+U+rVV10 (U = 2.4 eV on Ni)", "starting_structure": "a calculated one from the Open Quantum Materials Database"}, "values": {"mean_charges_e": {"Ni": 1.41, "Se": 2.09, "O": -1.12}, "charges_of_unlike_sites_e": {"O1": -1.06, "O2": -1.13, "O3": -1.14}, "mean_basin_volumes_Å3": {"Ni": 9.6, "Se": 14.0, "O": 13.2}}, "ground_state": {"method": "r²SCAN+U+rVV10", "program": "our DFT code", "energy_above_hull_meV_per_atom": 63, "magnetic_order": "antiferromagnetic"}, "notes_on_the_results": {"notes": ["The remaining notes are on the crystal's structure and ground state.", "The crystal lies 63 meV per atom above another structure of this formula, one from Alexandria in space group Pbcn."]}, "run_times": {"this_property": ["Our DFT code, r²SCAN+U+rVV10 single point with Bader charges (32 atoms, 120 k-points, spin-polarised): 1.9 min on 16 vCPUs (AMD EPYC)."]}}